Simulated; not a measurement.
{"formula": "Co3OF5", "space_group": "P-1", "property": "magnetic ground state among collinear orders", "method": {"name": "r²SCAN+U (U = 2.3 eV on Co)", "program": "dft", "known_error": "On oxides and halides with a U in our tests, it told rightly whether a magnet has a net moment or is an antiferromagnet in 158 of 184, missed measured ordered moments by 0.3 μB on average, and gave an order to 10 of 11 that really have none. Its competing phases and elements may have used one too. Put on one zero, their energies agreed within 0.13 meV per atom in nine of ten, but about one magnetic run in fifty ended in another state."}, "notes": ["The moments are spins alone, and a site's is that within a sphere whose radius is about 0.4 of its atom's shortest bond.", "A label such as Co1 counts that element's sites, in the structure's order.", "In our tests on five chlorides and bromides, the gap in r²SCAN with a U was up to 1.5 eV too narrow. We have tested no fluoride, whose gap may be several eV too narrow."], "caution": "Some of these results are doubtful; see the notes after them.", "values": {"magnetic_order": "ferrimagnetic", "kind_of_order_is_decided_in_this_method": false, "net_moment_μB_per_formula_unit": 1.0, "magnetisation_T": 0.12, "site_moments_μB": {"Co1": 2.61, "Co2": -2.5, "Co3": -2.55, "Co4": 2.81, "O": 0.34, "F2": 0.05, "F3": 0.05, "F5": 0.07}, "list_of_orders": [{"order": "the ground state's order (spins opposed in none of the Co2–Co3 pairs at 3.07 Å, none of the Co4–Co4 pairs at 3.13 Å, none of the Co1–Co4 pairs at 3.15 Å, all of the Co3–Co4 pairs at 3.38 Å, all of the Co1–Co3 pairs at 3.68 Å, all of the Co2–Co4 pairs at 3.73 Å, all of the Co3–Co4 pairs at 3.74 Å and all at 3.78 Å)", "energy_meV_per_magnetic_atom": -39}, {"order": "spins opposed in none of the Co2–Co3 pairs at 3.07 Å, none of the Co4–Co4 pairs at 3.13 Å, all of the Co1–Co4 pairs at 3.15 Å, all of the Co3–Co4 pairs at 3.38 Å, none of the Co1–Co3 pairs at 3.68 Å, all of the Co2–Co4 pairs at 3.73 Å, all of the Co3–Co4 pairs at 3.74 Å and all at 3.78 Å", "energy_meV_per_magnetic_atom": -36}, {"order": "spins opposed in none of the Co2–Co3 pairs at 3.07 Å, none of the Co4–Co4 pairs at 3.13 Å, none of the Co1–Co4 pairs at 3.15 Å, all of the Co3–Co4 pairs at 3.38 Å, none of the Co1–Co3 pairs at 3.68 Å, none of the Co2–Co4 pairs at 3.73 Å, none of the Co3–Co4 pairs at 3.74 Å and all at 3.78 Å", "energy_meV_per_magnetic_atom": -31}, {"order": "spins opposed in all of the Co2–Co3 pairs at 3.07 Å, all of the Co4–Co4 pairs at 3.13 Å, none of the Co1–Co4 pairs at 3.15 Å, all of the Co3–Co4 pairs at 3.38 Å, none of the Co1–Co3 pairs at 3.68 Å, all of the Co2–Co4 pairs at 3.73 Å, half of the Co3–Co4 pairs at 3.74 Å and none at 3.78 Å", "energy_meV_per_magnetic_atom": -14.6}, {"order": "parallel spins", "energy_meV_per_magnetic_atom": 0}]}, "structure": {"cell": {"a": 5.579, "b": 5.625, "c": 7.393, "alpha": 72.1, "beta": 72.54, "gamma": 69.96}, "sites": [["Co", "1a", 0, 0, 0], ["Co", "1b", 0, 0, 0.5], ["Co", "2i", 0.326, 0.327, 0.1728], ["Co", "2i", 0.3706, 0.2989, 0.6667], ["O", "2i", 0.3557, 0.9694, 0.3333], ["F", "2i", 0.0598, 0.6135, 0.6669], ["F", "2i", 0.1076, 0.1065, 0.6998], ["F", "2i", 0.2324, 0.2376, 0.9598], ["F", "2i", 0.3063, 0.6931, 0.003], ["F", "2i", 0.4293, 0.4371, 0.3717]], "relaxed_in": "r²SCAN+U (U = 2.3 eV on Co)", "starting_structure": "a calculated one from the Materials Project"}, "ground_state": {"method": "r²SCAN+U", "program": "dft", "energy_above_hull_meV_per_atom": 43}, "notes_on_the_results": {"notes": ["By their coarse meshes of k-points, the list's energies can be several meV off.", "Spins are parallel out to 3.26 Å, and opposed in all of the Co3–Co4 pairs at 3.35 Å and in all of the Co2–Co4 pairs at 3.36 Å.", "This is the lowest state found from 45 collinear starts. The list's distances and energies, per Co, are from rougher runs with fewer k-points, on the structure relaxed from parallel spins. With the two compared states relaxed and with the full k-points, this state lies 59 meV per Co below parallel spins. The list leaves out further states, from −30 up.", "The electrons with a U may settle in several states, and this is the lowest that a search found in this cell."]}}